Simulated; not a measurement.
{"formula": "LaSc3Fe", "space_group": "Pm-3m", "property": "orbital make-up of the electronic states", "method": {"name": "r²SCAN, with Löwdin's projections of the states", "program": "our DFT code", "known_error": "In our tests on 61 crystals, our DFT code and VASP agreed within 0.05 eV on a centre and 1 point on a share nine times in ten, but another choice of orbitals often changes a share by 10 to 60% of itself, and typically moves a centre by 0.1 eV, or by 0.3 for an early metal's d and 0.7 for a metal's p."}, "notes": ["Our DFT code projects the states on free atoms' orbitals, made orthogonal by Löwdin's method, and our own script averages over energy, so counts and shares are approximate.", "A shell's centre is the mean energy of the middle 80% of its filled states, over all its element's atoms, and its marks are the means around their 10% and 90% points. Its count includes its share of the bonds, so a formally empty shell has one too.", "Energies are from the Fermi level, and states are counted down to −12 eV, or −17 for La 5d and Sc 3d. A shell may have gaps between its marks, so its centre is a mean and needn't be a level. Weight in a distant band can pull a mark far out, and the centre too.", "Densities of states are of both spins, and are converged to about 5%, except beside narrow peaks and in dips. Those at the Fermi level are averaged over about 0.1 eV, so beside a steep edge they take in its tail.", "The rest of the states lies in shells that aren't named, such as most elements' outer s, or in no orbital, as between the atoms. Most metals' empty p shells aren't projected on, so their neighbours' counts and shares take in part of that weight.", "The d shells of La and Sc are wide enough to take in part of the neighbours' states, so their weight in the filled states and at the Fermi level can be too high.", "The f shell of La is empty in the free atom, so its count is mixed in from other states, and its weight in the filled states and at the Fermi level depends much on the projection.", "The remaining notes are on the crystal's structure and ground state.", "r²SCAN puts the magnetic metals Cr, Fe and Co too low in energy beside many of their compounds, so one that has been made can seem unstable, most of all where that element is among its competing phases.", "r²SCAN can give a metal moments that are too large, or that the real one lacks, and can choose the wrong order."], "structure": {"cell": {"a": 4.983}, "sites": [["La", "1a", 0, 0, 0], ["Sc", "3c", 0, 0.5, 0.5], ["Fe", "1b", 0.5, 0.5, 0.5]], "relaxed_in": "r²SCAN", "starting_structure": "a calculated one from the Alexandria database"}, "values": {"filled_shells": {"La 5d": {"electrons_per_atom": 2.6, "centre_eV": -1.21, "lower_mark_eV": -2.5, "upper_mark_eV": -0.2}, "La 4f": {"electrons_per_atom": 0.1, "centre_eV": -0.69, "lower_mark_eV": -1.8, "upper_mark_eV": -0.1}, "Sc 3d": {"electrons_per_atom": 1.7, "centre_eV": -1.31, "lower_mark_eV": -2.3, "upper_mark_eV": -0.3}, "Fe 3d": {"electrons_per_atom": 7.1, "centre_eV": -1.62, "lower_mark_eV": -2.2, "upper_mark_eV": -0.8}}, "states_at_the_fermi_level_per_eV_per_atom": 0.97, "mean_states_per_eV_per_atom_in_ranges_from_the_fermi_level": {"−1.5 to 0 eV": 1.26, "−0.3 to 0 eV": 0.84, "0 to 0.3 eV": 0.98, "0 to 1.5 eV": 1.3}, "shares_at_the_fermi_level_percent": {"Sc 3d": 46, "La 5d": 30, "Fe 3d": 10, "La 4f": 3, "the rest": 12}, "states_at_the_fermi_level_per_eV_per_atom_of_its_element": {"La 5d": 1.44, "La 4f": 0.14, "Sc 3d": 0.74, "Fe 3d": 0.48}}, "ground_state": {"method": "r²SCAN", "program": "our DFT code", "energy_above_hull_meV_per_atom": 127, "magnetic_order": "antiferromagnetic"}, "notes_on_the_results": {"notes": ["Within 1.5 eV of the Fermi level the density of states, per eV and atom and averaged over about 0.1 eV, is highest (2.06) at −1.40 eV. It stays above half of that from −2.38 to −0.68 eV, which reaches beyond those 1.5 eV. Within 1.5 eV of the Fermi level it is lowest (0.75) at −0.25 eV."]}, "run_times": {"this_property": ["Our DFT code, r²SCAN single point with density of states (10 atoms, 196 k-points, 1,183-point k-mesh for the density of states, spin-polarised): 61 s on 16 vCPUs (AMD EPYC)."]}}